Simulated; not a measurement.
{"formula": "NaMn(SCN)3·3H2O", "space_group": "P-3", "property": "electric field gradients and quadrupole couplings", "method": {"name": "r²SCAN+rVV10", "program": "dft", "known_error": "In our tests on 74 crystals, none a known magnet or with a U, 83 quadrupole couplings lay typically 10% from the measured ones, but small ones can be far off, and in four salts with nearly degenerate d orbitals Fe's Mössbauer splittings were mostly 1.6 to 3 times too large."}, "notes": ["The gradients are for atoms at rest. Vzz is the tensor's principal value of largest size. A coupling is the size of eQVzz/h, for the isotope's tabulated quadrupole moment Q (Stone, IAEA, INDC(NDS)-0833, 2021). A site's number counts its element's sites in the structure's order.", "The gradients are those of the magnetic state, whose order, uneven filling of the orbitals or slight distortion can give a site a gradient or an asymmetry that the structure's symmetry forbids. Where it makes a site's atoms differ, the largest is given. An NQR line leaves out the hyperfine field of that order, which would split it.", "Our tests had no ²H, and no ¹⁴N in a molecule. Where water or a CH₃, NH₃ or NH₄ group turns, a measured coupling is an average, and can be far smaller.", "The remaining notes are on the crystal's structure and ground state.", "Without a U, the gap in r²SCAN+rVV10 of a compound with moments on an open d shell can be several times too narrow.", "r²SCAN+rVV10 can choose the wrong magnetic order, or give one to a crystal that really has none."], "structure": {"cell": {"a": 9.952, "c": 6.155}, "sites": [["Na", "1a", 0, 0, 0], ["Na", "1b", 0, 0, 0.5], ["Mn", "2d", "1/3", "2/3", 0.0311], ["C", "6g", 0.0248, 0.4166, 0.782], ["O", "6g", 0.0214, 0.8306, 0.7582], ["N", "6g", 0.147, 0.4835, 0.8665], ["H", "6g", 0.0718, 0.2706, 0.2579], ["H", "6g", 0.1064, 0.8099, 0.7719], ["S", "6g", 0.1432, 0.678, 0.3369]], "relaxed_in": "r²SCAN+rVV10", "starting_structure": "a measured one from the Crystallography Open Database"}, "values": {"sites": {"Na1": {"Vzz_1e21_V_per_m2": -0.145, "asymmetry": 0.0, "Vzz_axis": "along c", "isotope": "23Na", "quadrupole_coupling_size_MHz": 0.364, "highest_NQR_line_MHz": 0.182}, "Na2": {"Vzz_1e21_V_per_m2": -0.34, "asymmetry": 0.0, "Vzz_axis": "along c", "isotope": "23Na", "quadrupole_coupling_size_MHz": 0.843, "highest_NQR_line_MHz": 0.421}, "Mn": {"Vzz_1e21_V_per_m2": 2.08, "asymmetry": 0.0, "isotope": "55Mn", "quadrupole_coupling_size_MHz": 16.6, "highest_NQR_line_MHz": 4.99}, "C": {"Vzz_1e21_V_per_m2": -3.43, "asymmetry": 0.12}, "O": {"Vzz_1e21_V_per_m2": -14.9, "asymmetry": 0.77, "isotope": "17O", "quadrupole_coupling_size_MHz": 9.23, "highest_NQR_line_MHz": 2.53}, "N": {"Vzz_1e21_V_per_m2": -3.23, "asymmetry": 0.22, "isotope": "14N", "quadrupole_coupling_size_MHz": 1.6, "highest_NQR_line_MHz": 1.29}, "H1": {"Vzz_1e21_V_per_m2": 3.83, "asymmetry": 0.13, "isotope": "2H", "quadrupole_coupling_size_MHz": 0.264, "highest_NQR_line_MHz": 0.207}, "H2": {"Vzz_1e21_V_per_m2": 4.06, "asymmetry": 0.12, "isotope": "2H", "quadrupole_coupling_size_MHz": 0.281, "highest_NQR_line_MHz": 0.219}, "S": {"Vzz_1e21_V_per_m2": 20.8, "asymmetry": 0.15, "isotope": "33S", "quadrupole_coupling_size_MHz": 34.9, "highest_NQR_line_MHz": 17.5}}}, "ground_state": {"method": "r²SCAN+rVV10", "program": "dft", "energy_above_hull_meV_per_atom": 151, "magnetic_order": "antiferromagnetic"}, "notes_on_the_results": {"notes": ["The remaining notes are on the crystal's structure and ground state.", "Its volume ends 6% smaller than in the measured structure from which it began. The calculation leaves out thermal and zero-point expansion."]}, "run_times": {"this_property": ["r²SCAN+rVV10 single point with electric field gradients (40 atoms, 72 k-points, spin-polarised): 70 s on 16 vCPUs (AMD EPYC)."]}}